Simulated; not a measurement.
{"formula": "BaLaAuTe2S", "space_group": "Cmcm", "property": "surface energy and band edges", "of": {"face": "(1 3 0)", "termination": "Au, with S at 0.72 Å beneath it as cut"}, "method": {"name": "r²SCAN+rVV10 on a slab, with HSE06 for the band edges that are marked so", "program": "dft", "known_error": "In our tests on ten faces, ionisation energies were on average 0.4 eV off in HSE06 and 0.8 in r²SCAN, and up to 1.1 and 1.7 too low (MgO), and seven faces' affinities 0.3 and 0.4 eV off on average, and up to 0.9 and 1.2; the surface energy is untested."}, "notes": ["The cut breaks 3.6 Ba–Te (3.57 Å), 3.6 La–Te (3.22 Å), 1.8 Au–S (2.63 Å) and 1.8 Ba–S (3.21 Å) bonds per nm², besides 3.6 La–Au (3.56 Å) contacts, for the two new faces together.", "The slab is bare and stoichiometric. A learned potential (PET-OMat) chose its cut and starting positions, from which r²SCAN+rVV10 relaxed it, with its middle held. A reconstruction may have been missed.", "The values leave out spin–orbit coupling.", "The remaining notes are on the crystal's structure and ground state.", "Without spin–orbit coupling, a narrow gap in r²SCAN+rVV10 of a compound of Sb, Te, Hg or Tl can be too wide as well as too narrow."], "structure": {"cell": {"a": 4.458, "b": 14.866, "c": 10.985}, "sites": [["Ba", "4c", 0, 0.2761, 0.25], ["La", "4a", 0, 0, 0], ["Au", "4c", 0, 0.5256, 0.25], ["Te", "8f", 0, 0.3507, 0.5624], ["S", "4c", 0, 0.931, 0.25]], "relaxed_in": "r²SCAN+rVV10", "starting_structure": "a calculated one from the Open Quantum Materials Database", "slab": {"atoms": 72, "thickness_A": 19.9, "surface_cell": {"a": 10.0, "b": 10.98, "gamma": 90.0}}}, "values": {"surface_energy_J_per_m2": 0.47, "ionisation_energy_eV": 4.25, "electron_affinity_eV": 3.15, "ionisation_energy_hse06_eV": 4.45, "electron_affinity_hse06_eV": 3.01, "gap_at_face_eV": 1.1, "tensile_surface_stress_averaged_over_directions_N_per_m": 0.3, "outer_atoms_move_out_from_slab_middle_A": {"Au": -0.74}}, "ground_state": {"method": "r²SCAN+rVV10", "program": "dft", "energy_above_hull_meV_per_atom": 52, "magnetic_order": "none"}, "run_times": {"this_property": ["The learned potential PET-OMat, first guess at the structure, which DFT may not use (12 atoms): 11 s on 4 vCPUs (AMD EPYC).", "The learned potential PET-OMat, screening and relaxations of candidate slabs, 3 runs (at most 128 atoms): from 69 s (1 face) to 7.0 min (13 faces) on 16 vCPUs (AMD EPYC), summing to 9.4 min.", "r²SCAN+rVV10 relaxation in a fixed cell, 6 runs (cell with vacuum): from 47 s (36 atoms, 4 k-points, 5 steps) to 3.3 min (72 atoms, 4 k-points, 8 steps) on 16 vCPUs, summing to 12 min.", "r²SCAN+rVV10 single point, 9 runs: from 17 s (36 atoms, 4 k-points, cell with vacuum) to 1.9 min (96 atoms, 6 k-points, cell with vacuum) on 16 vCPUs, summing to 6.8 min.", "r²SCAN+rVV10 single point, 2 runs (12 atoms): 19 s (48 k-points) and 36 s (112 k-points) on 4 vCPUs (Intel Xeon).", "r²SCAN+rVV10 single point with band energies, 3 runs (cell with vacuum): from 91 s (72 atoms, 6 k-points, bands at 12 k-points) to 2.4 min (96 atoms, 6 k-points, bands at 12 k-points) on 16 vCPUs (AMD EPYC), summing to 5.6 min.", "r²SCAN+rVV10 single point with band energies, 2 runs (12 atoms, bands at 1 k-point): 11 s (24 k-points) and 13 s (48 k-points) on 4 vCPUs (Intel Xeon).", "HSE06 single point with band energies (12 atoms, 48 k-points, bands at 1 k-point): 25 s on 16 vCPUs (AMD EPYC).", "HSE06 single point, 2 runs (4 k-points, cell with vacuum): 2.0 min (36 atoms) and 5.6 min (48 atoms) on 16 vCPUs (Intel Xeon).", "Together these used 11 vCPU-hours.", "These runs were for 3 cuts of its faces together."]}}